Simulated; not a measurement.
{"formula": "BaYF5", "space_group": "P2_1/m", "property": "band gap", "method": {"name": "HSE06, without phonons or spin–orbit coupling, but for the values that name the coupling", "program": "dft"}, "notes": ["Coordinates of k are in the reciprocal axes of the conventional cell."], "structure": {"cell": {"a": 7.56, "b": 7.556, "c": 7.975, "beta": 91.12}, "sites": [["Ba", "2e", 0.1406, 0.25, 0.0343], ["Ba", "2e", 0.6675, 0.25, 0.763], ["Y", "2e", 0.2127, 0.25, 0.5203], ["Y", "2e", 0.6883, 0.25, 0.2419], ["F", "2e", 0.0225, 0.25, 0.723], ["F", "2e", 0.4843, 0.25, 0.047], ["F", "2e", 0.5146, 0.25, 0.4604], ["F", "2e", 0.9342, 0.25, 0.3895], ["F", "4f", 0.1783, 0.5844, 0.9559], ["F", "4f", 0.2322, 0.0616, 0.316], ["F", "4f", 0.3405, 0.0462, 0.6904]], "relaxed_in": "r²SCAN", "starting_structure": "a calculated one from the Alexandria database"}, "values": {"band_gap_eV": 8.84, "gap_type": "indirect", "valence_top_at": "zone-boundary point k = (0.5, 0, 0)", "conduction_bottom_at": "Γ", "least_direct_gap_eV": 8.87, "least_direct_gap_at": "Γ", "band_gap_with_spin_orbit_eV": 8.83}, "ground_state": {"method": "r²SCAN", "program": "dft", "energy_above_hull_meV_per_atom": 62, "band_gap_eV": 7.47, "magnetic_order": "none"}, "notes_on_the_results": {"notes": ["The gap with spin–orbit coupling is HSE06's, less the 0.01 eV that the coupling takes from the gap in r²SCAN on this structure.", "The remaining notes are on the crystal's structure and ground state.", "Another structure of this formula, one from the Materials Project in space group C2/c, lies 54 meV per atom below the crystal."], "on_the_method": {"known_error": "In our tests on 19 halides to which it gave over 6 eV, HSE06 was 2 eV narrower than the measured gap on average."}}, "run_times": {"this_property": ["HSE06 single point with band energies (28 atoms, 16 k-points, bands at 5 k-points): 22 s on 16 vCPUs (AMD EPYC).", "r²SCAN+SOC single point with band energies (28 atoms, 3×3×3 k-mesh, with a search for the band edges over many further k-points): 26 s on 16 vCPUs (AMD EPYC).", "Together these used 13 vCPU-minutes.", "Of these, the runs added for a study of the band edges with spin–orbit coupling (methods run: r²SCAN+SOC) used 6.9 vCPU-minutes.", "A calculation may also rest on runs that weren't added for it."]}}